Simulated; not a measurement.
{"property": "how strain changes a point defect's energies", "host": "C54 TiSi2", "formula": "TiSi2", "defect": "Sb on a site of Ti", "symbol": "Sb_Ti", "method": "Plane-wave PAW DFT, in a supercell of 96 sites with 4×4×4 k-points, Methfessel–Paxton smearing of 0.2 eV and the defect's own symmetry, at 0 K and without vibrations, dispersion or spin–orbit coupling. It started on that site and was rattled and relaxed, and no other site was searched. PBEsol relaxed the atoms to 0.005 eV/Å without strain, and to 0.01 at each strain of the series. r²SCAN and RPBE each moved the atoms again, without strain. Each method has its own lattice and elastic constants, and its cutoff's middle is 390 eV in PBEsol, 450 eV in r²SCAN and 390 eV in RPBE. Each relaxed cell was searched for lower electronic states of that symmetry. A strained one starts from the unstrained structure and magnetic order, so another form may come lower under strain. Dipoles come from the stress less the perfect supercell's, averaged over the defect's own symmetry.", "known_error": "On about 4×4×4 k-points the main method (PBEsol, or RPBE in Fe, Co and Ni) missed 63 measured volumes of solutes and vacancies in elemental metals by just over 25% of their mean size on average, with every clear sign right, which narrowly fails a mark that was set beforehand. It was worst in iron and for both vacancies that were checked, whose contractions came out about twice the measured ones. No compound was checked. The series' departures from straight lines depend on the k-mesh, and are unsure.", "definitions": "Strain and stress are positive in tension. The conventional cell's a lies along x and its b in the plane of x and y, and tensors are listed as xx, yy, zz, yz, xz and xy. The elastic dipole is minus the formation energy's slope in the strain, with the atoms' chemical potentials fixed. The relaxation volume is that energy's slope in the pressure, where 1 Å³ is 6.24 meV/GPa. It's the crystal's change of volume at a fixed number of sites. An atom's listed neighbours are only its nearest, and may leave out bonds that are over about a tenth longer. Under biaxial strain the crystal is a film on the named plane with a free face, and under uniaxial stress a bar along the named direction with free sides, both by linear elasticity.", "notes": ["In this host the slopes under biaxial strain or uniaxial stress may depend on the k-mesh. In three of eight repeats on a finer k-mesh in non-cubic metals, a single defect's slope under biaxial strain or uniaxial stress moved by 12 to 17%, while its volume held."], "host_crystal": {"space_group": "Fddd", "a_b_c_Å": {"PBEsol": [4.761, 8.179, 8.499], "r²SCAN": [4.779, 8.228, 8.52], "RPBE": [4.836, 8.321, 8.611]}, "volume_per_atom_Å3": {"PBEsol": 13.79, "r²SCAN": 13.96, "RPBE": 14.44}, "bulk_modulus_GPa": {"PBEsol": 151, "r²SCAN": 147, "RPBE": 133}, "elastic_constants_in_PBEsol_GPa": {"C11": 336, "C12": 31, "C13": 87, "C22": 338, "C23": 27, "C33": 428, "C44": 76, "C55": 111, "C66": 124}}, "structure_in_PBEsol": {"point_group_within_0.04_Å": "222", "in_words": "One Sb has 4 Si at 2.72 Å and 6 Si at 2.94 to 2.99 Å, and lies on a site of Ti, which in the perfect crystal has 10 neighbours at a mean 2.66 Å.", "nearest_atoms_Å": ["Sb 0.00 0.00 0.00", "Si -1.25 0.82 -2.28", "Si 1.25 0.82 2.28", "Si -1.25 -0.82 2.28", "Si 1.25 -0.82 -2.28", "Si -2.55 -1.46 -0.05", "Si -2.55 1.46 0.05", "Si 2.55 -1.46 0.05", "Si 2.55 1.46 -0.05", "Si 0.00 -2.99 0.00", "Si 0.00 2.99 0.00"]}, "Bader_charges_and_volumes_in_PBEsol": "Sb -0.03 e and 20.0 Å³; the perfect host's Si -0.54 e and 15.6 Å³; the perfect host's Ti +1.08 e and 10.2 Å³", "elastic_dipole_eV": {"PBEsol": [6.4, 9.3, 20.6, 0.0, 0.0, 0.0], "r²SCAN": [6.0, 10.9, 20.7, 0.0, 0.0, 0.0], "RPBE": [6.7, 10.6, 20.8, 0.0, 0.0, 0.0]}, "relaxation_volume_Å3": {"PBEsol": 11.9, "r²SCAN": 12.7, "RPBE": 14.2}, "slopes_of_the_formation_energy": {"meV_per_%_of_biaxial_strain": {"(0 0 1)": {"PBEsol": -101, "r²SCAN": -116, "RPBE": -116}}, "meV_per_%_of_strain_under_uniaxial_stress": {"[1 0 0]": {"PBEsol": -16, "r²SCAN": -14, "RPBE": -18}}}, "agreement_of_the_methods": "Each of the defect's volumes and slopes has 3 methods. Of the 3 that aren't close to zero, they agree on every sign, and their range is a median 16% of the largest size.", "series_in_PBEsol": {"hydrostatic_pressure": {"volume_change_%": [-1.5, 0.0, 1.5], "pressure_GPa": [2.35, 0.0, -2.19], "defect": {"change_in_formation_energy_meV": [166, 0, -170], "mean_distance_from_Sb_to_its_10_nearest_Si_Å": [2.845, 2.863, 2.881]}}, "biaxial_strain_on_(0 0 1)": {"strain_%": [-2.0, -1.0, 0.0, 1.0, 2.0], "stress_GPa": [-7.89, -3.73, 0.0, 3.33, 6.28], "volume_change_per_unit_strain": 1.73, "defect": {"change_in_formation_energy_meV": [151, 87, 0, -117, -263], "mean_distance_from_Sb_to_its_10_nearest_Si_Å": [2.818, 2.84, 2.863, 2.887, 2.913]}}, "uniaxial_stress_along_[1 0 0]": {"strain_%": [-1.0, 0.0, 1.0], "stress_GPa": [-3.27, 0.0, 3.06], "volume_change_per_unit_strain": 0.73, "defect": {"change_in_formation_energy_meV": [7, 0, -24], "mean_distance_from_Sb_to_its_10_nearest_Si_Å": [2.853, 2.863, 2.872]}}}, "run_times": ["PBEsol relaxation, in the DFT code (96 atoms): 17 s on 32 vCPUs (Intel Xeon).", "PBEsol relaxation and search for lower states of the perfect supercell, in the DFT code (96 atoms): 91 s on 32 vCPUs (AMD EPYC).", "PBEsol relaxation and search for lower states, in the DFT code (96 atoms): 193 s on 32 vCPUs (Intel Xeon).", "PBEsol relaxations and searches for lower states under strain of the perfect supercell, in the DFT code, 3 runs (96 atoms): 197 to 378 s each on 32 vCPUs (AMD EPYC).", "PBEsol relaxations and searches for lower states under strain, in the DFT code, 3 runs (96 atoms): 265 to 505 s each on 32 vCPUs (AMD EPYC).", "r²SCAN relaxation and search for lower states of the perfect supercell, in the DFT code (96 atoms): 160 s on 32 vCPUs (AMD EPYC).", "r²SCAN relaxation and search for lower states, in the DFT code (96 atoms): 189 s on 32 vCPUs (AMD EPYC).", "RPBE relaxation and search for lower states of the perfect supercell, in the DFT code (96 atoms): 89 s on 32 vCPUs (AMD EPYC).", "RPBE relaxation and search for lower states, in the DFT code (96 atoms): 355 s on 32 vCPUs (Intel Xeon)."]}